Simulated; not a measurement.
{"material": "A free film of monoclinic (P2₁/c) ZrO2 with (001) faces, 2 layers of cations thick, at its crystal's own lattice, bare", "series": ["A free film of monoclinic (P2₁/c) ZrO2 with (001) faces, at its crystal's own lattice, bare. What changes is the thickness.", "A free film of a compound in the phase monoclinic (P2₁/c) with (001) faces, 2 layers of cations thick, at its crystal's own lattice, bare. What changes is the compound.", "A free film of monoclinic (P2₁/c) ZrO2 with (001) faces, 2 layers of cations thick, bare. What changes is the strain.", "A free film of monoclinic (P2₁/c) ZrO2 with (001) faces, 2 layers of cations thick, at its crystal's own lattice, with both faces ended alike. What changes is the ending.", "A free film of ZrO2 with faces that come from the fluorite cube's {100}, 2 layers of cations thick, at its crystal's own lattice, bare. What changes is the phase and its face."], "method": "Plane-wave PAW DFT in VASP 6.6.1, with static nuclei and a 600 eV cutoff, on a neutral periodic film of Zr4O8 with 14 Å of vacuum and a dipole correction. It was cut from the crystal's r²SCAN+rVV10 structure (indexed on a cell of 5.130, 5.234 and 5.291 Å at 90.0°, 99.1° and 90.0°), with a face of 5.130 × 5.234 Å at 90.0°. Energies are on a 2×2 k-mesh that is shifted off Γ. Levels are on a 2×2 one with Γ, which can miss a band's edge, and so are HSE06's energies, as differences from r²SCAN+rVV10's. One-shot HSE06 is HSE06's energy and levels on r²SCAN+rVV10's orbitals, without self-consistency. There is no vibrational energy, substrate or electrode. The learned potential PET-MAD, with an electrostatic term of ours, relaxed 162 arrangements of a face on 1 cut between the layers of cations, with the inside held, and then 20 whole films. It also relaxed 2 starts made from the forms that like films take at another thickness or strain, in a smaller cell or in a like compound. With steps from PET-MAD, r²SCAN+rVV10 relaxed 4 structures, and this is the lowest that keeps the phase. The others ended -1.44, -1.44 and -1.44 eV from it. One that only DFT keeps may have little or no barrier against leaving its phase. No larger cell was searched, and no other phase unless this film or a like one fell into it. Every atom was free, with no symmetry. The other functionals' values are single points on that structure and on its crystal's. Quantum ESPRESSO's are from its version 7.5, on PseudoDojo's norm-conserving files at 90 Ry. By our own marks, a film keeps its phase if at most a twentieth of its middle layers' bonds break, as few are new, and as vectors they lie within 0.42 Å of the crystal's on average. A bond that moves by over 1.2 Å counts as broken.", "known_errors": ["r²SCAN+rVV10's bare surface energies, as means over Wulff shapes, against 17 measured on oxides, nearly all by calorimetry on powders: 28% off on average (our mark is 25%), and 7 are too large in size; the changes between them are 79% off (mark 50%), and 37 of 49 go the right way. This missed our marks. The measurements disagree too: monoclinic ZrO2 has 3.45 J/m² by its heat of solution (Radha et al., 2009), and 1.93 by that of adsorbing water (Drazin and Castro, 2015).", "r²SCAN+rVV10's shifts of the outer atoms, against 18 from diffraction on TiO2, Al2O3, MgO and ZnO: 64% off on average (our mark is 40%), and 12 are too large in size; 16 of 18 have the right sign. This missed our marks.", "The crystals' ionisation energies in HSE06, one-shot or self-consistent, against 9 from photoemission on oxides and GaN: 7% off on average (our mark is 10%), and 3 are too large in size; the changes between them are 71% off (mark 50%), and 24 of 27 go the right way. This missed our marks.", "A search with twice the effort, from another seed, found a lower form, by over 0.02 J/m², in 0 of 40 bare films that keep their phase. The largest gain was 0.00 J/m², or 0% of their mean surface energy.", "The records give the forms so found, but a film with no such start may have missed as much.", "In PBEsol, Quantum ESPRESSO's energies for each area differ from VASP's by 1.1% on average, in 82 of our bare films.", "On average over the 319 of our bare ZrO2 films that had both, one-shot HSE06 differs from self-consistent HSE06 by 0.2% in the energy for each area, +0.05 eV (+0.6%) in the ionisation energy and +0.12 eV (+2.4%) in the gap."], "doubts": ["Some of these results are doubtful; see the notes after them."], "thickness_at_the_crystal's_density_nm": 0.52, "r²SCAN+rVV10_phase": "Of the 14 bonds that its middle has as cut, it has broken 0, and it has made 0 new. As vectors they lie 0.28 Å from the crystal's. The coordination there is 4.8. So it keeps its phase. It is only metastable, as another film that was found lies 1.44 eV a cell (361 meV per cation) lower in r²SCAN+rVV10, at the same lattice. Of the 14 bonds that that one's middle has as cut, it has broken 2, and it has made 0 new. As vectors they lie 0.62 Å from the crystal's. The coordination there is 4.7. So it has left its phase, as it was cut.", "energies": {"about": "The film's energy over that of its crystal, for the area of its two faces, so it's their mean.", "surface_energy_J_per_m2": {"r²SCAN+rVV10": 2.022, "r²SCAN": 1.807, "PBEsol": 1.727, "LDA": 1.99, "one-shot HSE06": 1.697, "HSE06": 1.697, "PBEsol in Quantum ESPRESSO": 1.741, "spread_as_percent_of_the_main_value": 16}, "the_compound's_usual_phase": "monoclinic (P2₁/c)", "the_film's_energy_over_that_phase's_crystal_meV_per_cation": {"r²SCAN+rVV10": 1693.7, "r²SCAN": 1514.0, "PBEsol": 1446.8, "LDA": 1667.5, "one-shot HSE06": 1422.1, "HSE06": 1421.9}}, "r²SCAN+rVV10_stress": {"about": "The film's stress beyond its crystal's, as the mean of its two faces. It's positive where a face would shrink, and x is along the cell's first axis.", "surface_stress_N_per_m": {"xx": 2.08, "yy": 1.43, "xy": 1.51}}, "levels_eV": {"the_top's_vacuum_over_the_bottom's": {"r²SCAN+rVV10": -0.02, "r²SCAN": -0.02, "PBEsol": -0.04, "LDA": -0.03, "HSE06": 0.01}, "about_the_edges": "Against the vacuum beside each face. The film's own edges are its last filled and first empty levels, wherever in the film they lie. The crystal's edges are those of the bulk, placed by the mean potential at the middle layers' cations, so they leave out surface states and confinement.", "the_film's_own_edges": {"r²SCAN+rVV10": {"top": {"ionisation_energy": 7.13, "electron_affinity": 3.31}, "bottom": {"ionisation_energy": 7.14, "electron_affinity": 3.32}, "gap": 3.82}, "one-shot HSE06": {"top": {"ionisation_energy": 7.9, "electron_affinity": 2.89}, "bottom": {"ionisation_energy": 7.91, "electron_affinity": 2.9}, "gap": 5.01}, "HSE06": {"top": {"ionisation_energy": 7.87, "electron_affinity": 2.98}, "bottom": {"ionisation_energy": 7.86, "electron_affinity": 2.98}, "gap": 4.88}}, "the_crystal's_edges": {"r²SCAN+rVV10": {"top": {"ionisation_energy": 7.21, "electron_affinity": 3.07}, "bottom": {"ionisation_energy": 7.22, "electron_affinity": 3.08}, "gap": 4.14}, "one-shot HSE06": {"top": {"ionisation_energy": 7.96, "electron_affinity": 2.65}, "bottom": {"ionisation_energy": 7.97, "electron_affinity": 2.65}, "gap": 5.31}, "HSE06": {"top": {"ionisation_energy": 7.95, "electron_affinity": 2.73}, "bottom": {"ionisation_energy": 7.94, "electron_affinity": 2.72}, "gap": 5.22}}}, "r²SCAN+rVV10_structure": {"about": "Coordinations are Hoppe's effective ones, with their weighted bond lengths. An anion's charge is Bader's, with its hydrogens'. A face's anions are those down to 1.2 Å under its outer layer of cations.", "space_group_within_0.05_A": "P1", "its_cut_leaves_two_like_faces": true, "the_crystal": {"coordination": 6.7, "bond_A": 2.143, "bader_charge_e": 2.67, "anions": ["4 O on 3 cations at 2.10 Å, -1.31 e", "4 O on 4 cations at 2.21 Å, -1.36 e"]}, "layers_of_cations_from_the_top": {"coordination": [4.7, 4.9], "bond_A": [2.052, 2.073], "bader_charge_e": [2.57, 2.6]}, "spacings_between_them_A": [2.629], "their_changes_from_the_crystal's_percent": [0.7], "each_face's_anions_and_any_foreign_ones_inside": {"top": ["2 O on 2 cations at 2.01 Å, -1.23 e", "1 O on 3 cations at 2.15 Å, -1.34 e", "1 O on 4 cations at 2.23 Å, -1.36 e"], "bottom": ["2 O on 2 cations at 2.05 Å, -1.28 e", "2 O on 3 cations at 2.08 Å, -1.32 e"]}, "cell_A": [[5.13, 0.0, 0.0], [0.0, 5.234, 0.0], [0.0, 0.0, 18.8]], "fractional_positions": {"O": "0.7091 0.6477 0.6273; 0.4954 0.1140 0.6076; 0.1641 0.6772 0.5447; 0.8144 0.2478 0.5095; 0.7163 0.7595 0.4826; 0.3255 0.2981 0.4624; 0.2618 0.8094 0.3940; 0.8054 0.3091 0.3727", "Zr": "0.8694 0.9232 0.5755; 0.4955 0.4404 0.5617; 0.0317 0.5373 0.4374; 0.5686 0.0587 0.4201"}}, "notes_on_the_results": {"doubts": ["Any faces with which it leaves its phase are passed over, so its faces needn't be those that it has at other thicknesses.", "No barrier towards the lower film was calculated, so this one may only rest on a shoulder on the way there."]}, "run_times": ["a search of the faces with the learned potential PET-MAD, 2 runs (12 atoms): 60 to 177 s each on 16 vCPUs (Intel Xeon).", "relaxations with the learned potential PET-MAD (12 atoms): 28 s on 8 vCPUs (Intel Xeon).", "a film's PBEsol single point in Quantum ESPRESSO (12 atoms): 85 s on 8 vCPUs (AMD EPYC).", "a crystal's PBEsol single point in Quantum ESPRESSO (12 atoms): 63 s on 8 vCPUs (AMD EPYC)."]}